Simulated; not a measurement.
{"formula": "Ba8MgIn2", "space_group": "Immm", "property": "plasma frequency and Fermi velocity", "method": {"name": "r²SCAN", "program": "The DFT code and BoltzTraP2 26.3.1", "known_error": "In our tests on 28 metals, its plasma frequencies missed the measured ones by 13% in the median and were mostly too high, most of all in the magnets Fe and FeSn, at 1.7 and 2.6 times the measured."}, "notes": ["BoltzTraP2 interpolated the bands from 1319 irreducible k-points. The sums over the Fermi surface are at 300 K, without spin–orbit coupling. The plasma frequency is Drude's, unscreened. All electrons are taken to have one mean free path λ, which isn't calculated. Correlations that make electrons heavier are left out.", "These are the figures of the magnetic order that is given, and can change much with that order."], "caution": "The crystal's structure or ground state is in some doubt; see the notes after the results.", "structure": {"cell": {"a": 5.933, "b": 10.06, "c": 17.333}, "sites": [["Ba", "4g", 0, 0.326, 0], ["Ba", "4i", 0, 0, 0.1436], ["Ba", "8l", 0, 0.2136, 0.3405], ["Mg", "2b", 0, 0.5, 0.5], ["In", "4j", 0.5, 0, 0.3042]], "relaxed_in": "r²SCAN", "starting_structure": "a calculated one from the Alexandria database"}, "values": {"plasma_frequency_eV": 1.49, "rms_fermi_velocity_1e5_m_per_s": 2.51, "resistivity_times_mean_free_path_1e-16_ohm_m2": 59.0, "lowest_plasma_frequency_eV": 1.24, "highest_plasma_frequency_eV": 1.67, "resistivity_times_mean_free_path_along_best_axis_1e-16_ohm_m2": 47.9, "resistivity_times_mean_free_path_along_worst_axis_1e-16_ohm_m2": 74.3, "spin_polarisation_of_current_percent": 33}, "ground_state": {"method": "r²SCAN", "program": "dft", "energy_above_hull_meV_per_atom": 50, "magnetic_order": "ferrimagnetic"}, "notes_on_the_results": {"notes": ["The plasma frequency is 1.67 eV along a, 1.53 along b and 1.24 along c, with a root mean square of 1.49.", "The resistivity times λ is 47.9 × 10⁻¹⁶ Ω m² along a, 60.7 along b and 74.3 along c, with a harmonic mean of 59.0.", "The mean plasma frequency is 1.21 eV for the majority spin and 0.86 eV for the minority spin, which add in squares. In these sums the two spins have 0.47 and 0.16 states per eV and atom, with root-mean-square velocities of 2.37 and 2.88 × 10⁵ m/s. With one relaxation time, the current's spin polarisation is 33%, in favour of the majority spin.", "The remaining notes are on the crystal's structure and ground state.", "Another structure of this formula, one from Alexandria in space group C2/m, lies 40 meV per atom below the crystal.", "DFT often gives a metal weak moments that the real one lacks, so this one's may not be real."]}, "run_times": {"this_property": ["r²SCAN single point with band energies, 10 runs (11 atoms, 192 k-points, spin-polarised): from 19 s (bands at 31 k-points) to 3.1 min (bands at 320 k-points) on 16 vCPUs, summing to 15 min.", "BoltzTraP2, band interpolation and Boltzmann transport, 5 runs (11 atoms, 19 bands): from 4 s (93 irreducible k-points) to 19 s (1,319 irreducible k-points) on 4 vCPUs (AMD EPYC), summing to 38 s.", "Together these used 4.1 vCPU-hours."]}}